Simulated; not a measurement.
{"formula": "MoNiP2", "space_group": "P6_3/mmc", "property": "Seebeck coefficient against doping and temperature", "of": {"carriers": "electrons"}, "method": {"name": "Boltzmann equation at a constant relaxation time, on HSE06's bands with spin–orbit coupling, as our own script fitted them to its levels and r²SCAN's", "program": "The DFT code and BoltzTraP2 26.3.1", "known_error": "In our tests on five undoped semimetals at 300 K, it had the wrong sign in two, and missed the measured coefficients by 8 to 79 μV/K, while it gave another, Fe₂VAl, a false gap of about 1 eV. In later tests with the DFT code on ScAs and WSi₂, whose bands overlap by over 1 eV, it had the right signs, and missed their small coefficients by up to 7 μV/K. Our only test on a doped crystal whose bands overlap by over 0.1 eV in r²SCAN was Cu₃SbSe₄, which is really a semiconductor, and there it missed measured coefficients by up to 370 μV/K. Our checks add no k-points between the lines that a note describes, so a value can occasionally be off by several times what they show, above all where many bands cross near an edge, as in a supercell."}, "notes": ["Each mass is that of one parabolic band with as many electrons and the same conductivity or Seebeck coefficient. Those are of the electrons alone, and count the undoped crystal's own among them.", "The values without an axis are for grains of all orientations side by side.", "While one sign of carrier conducts, the coefficient depends on how the relaxation time changes with energy, and not on its length. The second set of values has scattering in proportion to the density of states, which in doped crystals missed measurements by more, nearly always falling short, and sometimes had the wrong sign. Among undoped semimetals it had the measured sign in CoSi, NbP, NbAs, TaAs and ScAs, but on r²SCAN's bands not in Fe₂VAl.", "Doping only moves the Fermi level in the static crystal's bands, which is crude at 10²¹ per cm³. Phonon drag and polarons are left out, and whether the crystal can be so doped or so heated isn't calculated."], "caution": "Some of these results are doubtful; see the notes after them.", "structure": {"cell": {"a": 3.331, "c": 11.133}, "sites": [["Mo", "2b", 0, 0, 0.25], ["Ni", "2a", 0, 0, 0], ["P", "4f", "1/3", "2/3", 0.112]], "relaxed_in": "r²SCAN", "starting_structure": "a calculated one from the Materials Project"}, "values": {"net_doping_per_cm3": [1e+18, 1e+19, 1e+20, 1e+21], "seebeck_coefficient_microvolt_per_K": {"300 K": [1, 0, 0, -2], "600 K": [-1, -1, -2, -6], "900 K": [-3, -3, -3, -9]}, "seebeck_coefficient_with_scattering_by_density_of_states_microvolt_per_K": {"300 K": [9, 9, 8, 3], "600 K": [13, 13, 13, 10], "900 K": [17, 17, 17, 14]}, "seebeck_coefficient_by_axis_microvolt_per_K": {"a": {"300 K": [-4, -4, -5, -8], "600 K": [-12, -12, -12, -17], "900 K": [-18, -18, -19, -25]}, "c": {"300 K": [9, 9, 9, 8], "600 K": [16, 16, 16, 14], "900 K": [24, 24, 23, 21]}}, "conductivity_over_relaxation_time_1e18_per_ohm_m_s": {"300 K": [230, 230, 230, 230], "600 K": [230, 230, 230, 230], "900 K": [230, 230, 230, 240]}, "conductivity_over_relaxation_time_by_axis_1e18_per_ohm_m_s": {"a": {"300 K": [210, 210, 210, 220], "600 K": [210, 210, 220, 230], "900 K": [220, 220, 220, 230]}, "c": {"300 K": [260, 260, 250, 240], "600 K": [260, 260, 260, 240], "900 K": [260, 260, 260, 250]}}, "undoped_seebeck_coefficient_microvolt_per_K": {"300 K": 1, "600 K": -1, "900 K": -3}, "undoped_seebeck_coefficient_with_scattering_by_density_of_states_microvolt_per_K": {"300 K": 9, "600 K": 13, "900 K": 17}, "undoped_seebeck_coefficient_by_axis_microvolt_per_K": {"a": {"300 K": -4, "600 K": -12, "900 K": -18}, "c": {"300 K": 9, "600 K": 16, "900 K": 24}}, "undoped_conductivity_over_relaxation_time_1e18_per_ohm_m_s": {"300 K": 230, "600 K": 230, "900 K": 230}, "undoped_conductivity_over_relaxation_time_by_axis_1e18_per_ohm_m_s": {"a": {"300 K": 210, "600 K": 210, "900 K": 220}, "c": {"300 K": 260, "600 K": 260, "900 K": 260}}, "undoped_carriers_of_each_sign_per_cm3": {"300 K": 1.5e+21, "600 K": 1.6e+21, "900 K": 1.7e+21}, "fermi_level_above_the_conduction_band_bottom_eV": {"300 K": [0.44, 0.44, 0.44, 0.5], "600 K": [0.43, 0.43, 0.44, 0.5], "900 K": [0.43, 0.43, 0.43, 0.49]}, "conductivity_mass_in_electron_masses": {"300 K": [0.39, 0.39, 0.4, 0.45], "600 K": [0.41, 0.41, 0.41, 0.45], "900 K": [0.43, 0.43, 0.43, 0.47]}, "seebeck_mass_in_electron_masses": {"300 K": [1.1, 1.1, 1.1, 1.3], "600 K": [1.2, 1.2, 1.3, 1.4], "900 K": [1.3, 1.3, 1.3, 1.4]}, "highest_power_factor_over_relaxation_time_1e10_W_per_m_K2_s": {"300 K": 0.13, "600 K": 0.83, "900 K": 2.1}, "doping_at_that_power_factor_per_cm3": {"300 K": 1e+21, "600 K": 1e+21, "900 K": 1e+21}, "seebeck_coefficient_at_that_power_factor_microvolt_per_K": {"300 K": -2, "600 K": -6, "900 K": -9}, "overlap_of_these_bands_eV": 1.02}, "ground_state": {"method": "r²SCAN", "program": "dft", "energy_above_hull_meV_per_atom": 0, "magnetic_order": "none"}, "notes_on_the_results": {"notes": ["The bands are r²SCAN's, corrected by a fit to HSE06's own levels at 78 k-points. Near the edges the fit misses a point that is left out of it by about 20 meV, on average.", "The bands have an overlap of 1.02 eV. A narrow gap or an overlap can change much with the method, and these results with it. HSE06 was made self-consistent on a thin k-mesh, which can widen a narrow gap by about 0.05 eV.", "Within 0.3 eV of their bottom, the conduction bands have minima at a point near k = (0.2, 0.19, 0) (6 valleys). Here k is in the reciprocal axes of the conventional cell. Valleys with a barrier of under 15 meV between them count as one. Where two bands cross, the interpolation can make the crossing look like a valley.", "The sums count the calculated bands' states within 1.2 eV of the band edges, with BoltzTraP2's limit on the Fermi function's argument (fd._FD_XMAX) set to 60. For the second set, our script finds the mean squared velocity at each energy in bins of 0.005 meV, on up to eight randomly shifted k-meshes.", "BoltzTraP2 interpolated the bands from 3,255 k-points that symmetry leaves distinct, and misses further points in and around the overlap by about 1 meV. The crystal's lattice planes lie up to 11.1 Å apart, so each k-point near a band edge was put on a line of 16 across the zone, at right angles to those planes. As a check, the sums were repeated with lines of half as many, and with a Fourier series that is smoother from one line to the next, and on a coarser mesh of the interpolated bands, each time with other random shifts. That changes the given tables of Seebeck coefficients and conductivities by 2% or less, with a coefficient's size taken as at least 86 μV/K and at most 500.", "If the real crystal has a gap, even HSE06 may leave it too narrow or closed, since the structure was relaxed without one, which can move the bonds that set it.", "The undoped crystal's own electrons and holes change the coefficient by 10 μV/K or more up to 10²¹ per cm³ at 300 K, up to 10²¹ at 600 K and up to 10²¹ at 900 K, and the second set's often at heavier doping and lower temperature too. Those values, of which some even have their sign reversed, hang on the overlap, and on giving electrons and holes the same relaxation time.", "The undoped values hang on the overlap, and the coefficient above all on the assumption that electrons and holes have the same relaxation time. At 600 and 900 K the two sets disagree even in its sign, so the bands alone don't settle it.", "The highest power factor is sought among the dopings of 10¹⁷ to 10²¹ per cm³ that give the coefficient the carriers' own sign, and leave the Fermi level within 0.5 eV of the overlap. At 300, 600 and 900 K it is still rising at one of those limits. At 300, 600 and 900 K its coefficient is under 100 μV/K in size, so the carriers' own conduction of heat would leave a poor thermoelectric."]}, "run_times": {"this_property": ["r²SCAN+SOC single point with band energies, 27 runs (8 atoms, 588 k-points): from 9 s (bands at 10 k-points) to 60 s (bands at 156 k-points) on 16 vCPUs, summing to 15 min.", "Gaussian-process model of a hybrid's correction to the bands, 5 runs: 1 to 3 s each on 4 vCPUs (AMD EPYC), summing to 10 s.", "HSE06+SOC single point with band energies, 4 runs (8 atoms, 50 k-points, light settings): from 4.8 min (bands at 16 k-points) to 6.5 min (bands at 20 k-points) on 16 vCPUs (AMD EPYC), summing to 22 min.", "BoltzTraP2, band interpolation and Boltzmann transport, 3 runs (8 atoms, 8 bands): from 6.1 min (2,715 irreducible k-points) to 7.6 min (3,255 irreducible k-points) on 16 vCPUs, summing to 20 min.", "BoltzTraP2, band interpolation and Boltzmann transport (8 atoms, 8 bands, 3,255 irreducible k-points): 3.0 min on 4 vCPUs (AMD EPYC).", "BoltzTraP2, band interpolation and search for valleys (8 atoms, 8 bands, 764 irreducible k-points): 70 s on 4 vCPUs (Intel Xeon).", "Together these used 15 vCPU-hours."]}}